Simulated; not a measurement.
{"formula": "La4Ni3Ge", "space_group": "Pmm2", "property": "plasma frequency and Fermi velocity", "method": {"name": "r²SCAN", "program": "The DFT code and BoltzTraP2 26.3.1", "known_error": "In our tests on 28 metals, its plasma frequencies missed the measured ones by 13% in the median and were mostly too high, most of all in the magnets Fe and FeSn, at 1.7 and 2.6 times the measured."}, "notes": ["BoltzTraP2 interpolated the bands from 480 irreducible k-points. The sums over the Fermi surface are at 300 K, without spin–orbit coupling. The plasma frequency is Drude's, unscreened. All electrons are taken to have one mean free path λ, which isn't calculated. Correlations that make electrons heavier are left out."], "values": {"plasma_frequency_eV": 2.26, "rms_fermi_velocity_1e5_m_per_s": 2.5, "resistivity_times_mean_free_path_1e-16_ohm_m2": 27.1, "lowest_plasma_frequency_eV": 1.79, "highest_plasma_frequency_eV": 2.82, "resistivity_times_mean_free_path_along_best_axis_1e-16_ohm_m2": 17.7, "resistivity_times_mean_free_path_along_worst_axis_1e-16_ohm_m2": 40.3}, "structure": {"cell": {"a": 4.366, "b": 4.411, "c": 9.816}, "sites": [["La", "1a", 0, 0, 0], ["La", "1b", 0, 0.5, 0.3107], ["La", "1c", 0.5, 0, 0.4888], ["La", "1d", 0.5, 0.5, 0.7725], ["Ni", "1a", 0, 0, 0.6884], ["Ni", "1b", 0, 0.5, 0.5876], ["Ni", "1c", 0.5, 0, 0.2062], ["Ge", "1d", 0.5, 0.5, 0.09]], "relaxed_in": "r²SCAN", "starting_structure": "a calculated one from the Alexandria database"}, "ground_state": {"method": "r²SCAN", "program": "dft", "energy_above_hull_meV_per_atom": 43, "magnetic_order": "none"}, "notes_on_the_results": {"notes": ["The plasma frequency is 2.82 eV along b, 2.02 along a and 1.79 along c, with a root mean square of 2.26. On their own k-mesh, these sums have 0.73 states per eV and atom at the Fermi level.", "The resistivity times λ is 17.7 × 10⁻¹⁶ Ω m² along b, 34.1 along a and 40.3 along c, with a harmonic mean of 27.1."]}, "run_times": {"this_property": ["r²SCAN single point with band energies (8 atoms, 252 k-points, bands at 82 k-points): 43 s on 4 vCPUs (AMD EPYC).", "r²SCAN single point with band energies, 4 runs (8 atoms, 252 k-points): from 19 s (bands at 198 k-points) to 29 s (bands at 480 k-points) on 16 vCPUs (AMD EPYC), summing to 97 s.", "BoltzTraP2, band interpolation and Boltzmann transport, 3 runs (8 atoms, 6 bands): from 2 s (82 irreducible k-points) to 3 s (480 irreducible k-points) on 4 vCPUs, summing to 7 s.", "Together these used 29 vCPU-minutes."]}}